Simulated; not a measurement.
{"formula": "Ca3Ga2Si4", "space_group": "C2/m", "property": "electric field gradients and quadrupole couplings", "method": {"name": "r²SCAN", "program": "dft", "known_error": "In our tests on 74 crystals, 83 quadrupole couplings of various elements lay typically 10% from the measured ones, and within 25% four times in five, though small ones can be far off."}, "notes": ["The gradients are for atoms at rest. Vzz is the tensor's principal value of largest size. A coupling is the size of eQVzz/h, for the isotope's tabulated quadrupole moment Q (Stone, IAEA, INDC(NDS)-0833, 2021). A site's number counts its element's sites in the structure's order."], "caution": "Some of these results are doubtful; see the notes after them.", "values": {"sites": {"Ca1": {"Vzz_1e21_V_per_m2": 0.65, "asymmetry": 0.72, "isotope": "43Ca", "quadrupole_coupling_size_MHz": 0.644, "highest_NQR_line_MHz": 0.13}, "Ca2": {"Vzz_1e21_V_per_m2": -0.8, "asymmetry": 0.85, "isotope": "43Ca", "quadrupole_coupling_size_MHz": 0.79, "highest_NQR_line_MHz": 0.156}, "Ga": {"Vzz_1e21_V_per_m2": 1.06, "asymmetry": 0.26, "Vzz_axis": "at 85° to its shortest bond (to Si)", "isotope": "69Ga", "quadrupole_coupling_size_MHz": 4.37, "highest_NQR_line_MHz": 2.21}, "Si1": {"Vzz_1e21_V_per_m2": -1.35, "asymmetry": 0.56}, "Si2": {"Vzz_1e21_V_per_m2": 2.02, "asymmetry": 0.72}}}, "structure": {"cell": {"a": 11.205, "b": 4.118, "c": 8.247, "beta": 96.74}, "sites": [["Ca", "2a", 0, 0, 0], ["Ca", "4i", 0.3327, 0, 0.3298], ["Ga", "4i", 0.3967, 0, 0.729], ["Si", "4i", 0.0645, 0, 0.3988], ["Si", "4i", 0.2769, 0, 0.9477]], "relaxed_in": "r²SCAN", "starting_structure": "a calculated one from the Alexandria database"}, "ground_state": {"method": "r²SCAN", "program": "dft", "energy_above_hull_meV_per_atom": 30, "magnetic_order": "none"}, "notes_on_the_results": {"notes": ["By Löwdin's projections, Ga's p orbital along the axis of Vzz holds 0.95 electrons, and the two across it 0.77 each on average. These counts move charge from anions to cations, so they compare only between sites with like neighbours, and to about 0.03 electron. In our tests an imbalance of under 0.2 electron followed the gradient poorly.", "At Ca1, Ca2, Si1 and Si2, a coarser mesh of k-points may change the gradient by up to a quarter, or by 0.04 × 10²¹ V/m² where it is small.", "Where the asymmetry is near 1, Vzz's sign and axis say little."]}, "run_times": {"this_property": ["r²SCAN single point with electric field gradients, 2 runs (9 atoms): 13 s (1,080 k-points) and 27 s (2,160 k-points) on 16 vCPUs (AMD EPYC).", "r²SCAN single point (9 atoms, 480 k-points): 11 s on 16 vCPUs (AMD EPYC).", "Together these used 14 vCPU-minutes."]}}